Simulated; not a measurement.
{"material": "amorphous Ni₆₆Hf₂₈Si₆", "family": "amorphous metals", "design": {"base": "Ni", "second": "Si", "second_percent": 6, "third": "Hf", "third_percent": 28, "fourth": null, "fourth_percent": 0}, "nominal_atomic_percent": {"Hf": 28.0, "Ni": 66.0, "Si": 6.0}, "method": "One cell of this glass, which learned potentials quenched from the melt and DFT then relaxed. One cell's values scatter about the glass's. So fast a quench leaves more disorder than a real glass has, and the composition may really crystallise or unmix. VASP then calculated the cells in r²SCAN at one k-point, without spin. A cell counts as relaxed if no force is over 0.15 eV/Å. For the moduli, our DFT code relaxed the atoms of this cell further, to a tolerance of 0.01 eV/Å, in r²SCAN at one k-point, at VASP's volume and with spin treated as in VASP. Atoms moved by up to 0.53 Å, so the moduli are of a slightly different structure from the other values'. Our DFT code then relaxed the atoms again under each of six strains, at ±1%. A cell gives no moduli if an atom then moves by over 0.15 Å. One k-point is coarse for a metal, so a finer mesh could move the moduli either way. The moduli are Voigt's averages, an upper bound. Neighbours are counted within the mean of their solid-angle shells, and their means are over the atoms. The mean bond length averages each kind of bond's median. The formation energy is from the elements' crystals and molecules, whose runs had their own cutoff and k-meshes, with no correction.", "check_against_measurements": {"summary": "Against measurements on amorphous metals, this method's mean error, and its root-mean-square error in a change, were: density 3% high and 9% (31 cases); Young's modulus 9% low and 17% (58 cases, and 2 with no value). Over amorphous materials of all sorts, they were 1% high and 2% for 50 bond lengths, and 1% high and 13% for 53 coordination numbers. No formation energy or thermal conductivity was compared. Magnetisations were compared almost only for alloys rich in Fe, Co and Ni. The spins start parallel, so a dilute alloy can keep a moment here and really be no ferromagnet, as Co₄₅Y₅₅ did, with 0.12 T. Moduli for which DFT relaxed the atoms under strain, as here, weren't compared with measurements. In those that were, a learned potential proposed how the atoms shift, which relaxes them less fully, and so gives stiffer values. So this record's method is probably further below measured moduli, on average, than that comparison shows.", "properties": {"density": {"bar": "missed, with an error in a change of 9%, against a bar of 5.5% and 80% for predicting no change", "least_change_taken_as_resolved": "10%"}, "Young's modulus": {"bar": "unchecked", "least_change_taken_as_resolved": "22%"}}}, "known_limit": "The mean bond length averages each kind of bond's median length, by their numbers. So it isn't a true mean, and can't show a tail of long bonds.", "atoms_in_the_cell": {"Hf": 28, "Ni": 66, "Si": 6}, "density_g_per_cm3": 11.2, "youngs_modulus_gpa": 117.004, "mean_coordination": 11.86, "mean_bond_length_angstrom": 2.653, "formation_energy_ev_per_atom": -0.434, "bulk_modulus_gpa": 181.991, "shear_modulus_gpa": 42.002, "failures": [], "structure_from_the_learned_potential": {"cubic_cell_side_angstrom": 11.036, "positions_angstrom": {"Hf": [[4.72, 9.782, 5.031], [5.933, 10.174, 8.015], [3.021, 9.499, 0.714], [8.572, 0.881, 7.927], [2.449, 6.578, 0.317], [10.332, 6.862, 1.769], [10.336, 9.45, 9.094], [10.801, 3.435, 8.452], [6.742, 5.792, 9.522], [0.597, 2.362, 0.479], [10.165, 8.075, 4.998], [7.665, 4.296, 2.715], [0.875, 3.602, 4.844], [2.236, 7.814, 4.871], [10.795, 10.341, 1.682], [9.131, 0.266, 4.447], [1.988, 10.737, 8.083], [3.424, 5.263, 3.105], [4.031, 3.278, 5.763], [7.339, 2.954, 5.62], [7.305, 7.503, 1.333], [7.611, 0.004, 1.233], [3.754, 6.178, 7.579], [4.573, 0.909, 2.418], [3.843, 3.327, 0.417], [8.52, 3.083, 10.741], [7.749, 6.149, 6.345], [0.621, 6.437, 8.795]], "Ni": [[4.3, 5.351, 9.951], [5.891, 3.389, 9.709], [6.156, 8.122, 3.615], [2.259, 10.225, 5.713], [1.956, 0.581, 1.993], [0.265, 1.626, 3.213], [2.191, 8.422, 9.296], [2.598, 5.404, 5.45], [6.944, 0.191, 5.939], [8.1, 6.762, 3.803], [3.939, 10.134, 9.442], [1.029, 8.398, 7.071], [5.858, 4.987, 4.917], [9.383, 7.152, 10.129], [5.37, 9.457, 1.867], [3.869, 7.775, 2.749], [9.53, 4.27, 6.335], [2.811, 1.224, 4.451], [7.196, 1.759, 3.291], [10.697, 4.885, 10.755], [6.966, 1.311, 9.788], [6.338, 2.386, 0.996], [10.691, 10.39, 6.577], [7.915, 3.419, 8.162], [10.982, 0.979, 8.62], [2.028, 2.144, 9.242], [4.509, 7.786, 9.409], [1.012, 10.929, 10.542], [2.906, 9.942, 3.314], [1.859, 4.378, 7.442], [7.801, 10.0, 9.759], [5.741, 6.024, 2.787], [3.066, 0.974, 10.994], [0.338, 6.02, 6.123], [3.657, 8.767, 7.234], [1.402, 8.181, 2.408], [10.32, 4.131, 2.206], [9.276, 1.859, 1.945], [9.159, 9.029, 0.498], [9.566, 0.625, 10.613], [5.963, 7.717, 7.234], [5.34, 1.367, 4.804], [5.842, 4.491, 7.386], [0.853, 5.933, 3.582], [6.689, 10.513, 3.603], [8.388, 9.473, 7.019], [4.037, 0.676, 6.809], [5.324, 0.229, 0.016], [2.54, 2.844, 2.7], [5.186, 3.37, 3.066], [5.965, 1.978, 7.543], [1.937, 4.455, 9.91], [8.704, 9.077, 2.977], [9.183, 5.373, 8.6], [3.817, 3.462, 8.423], [9.798, 7.455, 7.485], [0.535, 8.321, 0.014], [6.075, 4.816, 0.747], [4.641, 7.038, 5.154], [4.952, 7.066, 0.615], [0.514, 9.963, 4.057], [1.826, 2.043, 6.826], [8.552, 5.412, 0.534], [1.476, 4.642, 1.43], [10.18, 1.951, 6.317], [9.433, 2.945, 4.148]], "Si": [[4.436, 1.382, 9.174], [0.76, 0.817, 5.287], [7.872, 8.022, 8.611], [5.811, 9.105, 10.685], [9.789, 5.327, 4.31], [7.526, 8.931, 5.095]]}}, "structure_relaxed_by_dft": {"cubic_cell_side_angstrom": 11.025, "positions_angstrom": {"Hf": [[4.672, 9.799, 4.974], [5.935, 10.077, 8.001], [3.006, 9.479, 0.715], [8.547, 0.864, 7.912], [2.375, 6.542, 0.38], [10.292, 6.848, 1.772], [10.304, 9.411, 9.066], [10.814, 3.43, 8.415], [6.719, 5.773, 9.502], [0.603, 2.308, 0.373], [10.117, 8.066, 5.032], [7.719, 4.347, 2.671], [0.869, 3.622, 4.822], [2.235, 7.793, 4.877], [10.809, 10.306, 1.652], [9.097, 0.307, 4.425], [1.971, 10.705, 8.057], [3.466, 5.265, 3.089], [3.987, 3.223, 5.821], [7.304, 2.97, 5.616], [7.276, 7.493, 1.294], [7.606, 0.013, 1.234], [3.714, 6.17, 7.608], [4.607, 0.94, 2.42], [3.875, 3.318, 0.422], [8.55, 3.064, 10.717], [7.703, 6.152, 6.319], [0.641, 6.421, 8.774]], "Ni": [[4.262, 5.387, 10.0], [5.907, 3.378, 9.736], [6.178, 8.174, 3.595], [2.21, 10.24, 5.687], [1.96, 0.633, 1.967], [0.245, 1.717, 3.105], [2.17, 8.429, 9.262], [2.659, 5.393, 5.435], [6.931, 0.168, 5.952], [8.097, 6.773, 3.798], [3.928, 10.169, 9.424], [0.981, 8.393, 7.051], [5.76, 4.952, 4.986], [9.405, 7.152, 10.102], [5.315, 9.493, 1.879], [3.877, 7.8, 2.82], [9.533, 4.32, 6.362], [2.855, 1.224, 4.439], [7.232, 1.808, 3.268], [10.724, 4.861, 10.748], [6.994, 1.299, 9.797], [6.383, 2.406, 1.032], [10.71, 10.458, 6.547], [7.896, 3.396, 8.131], [10.964, 0.991, 8.625], [2.079, 2.146, 9.114], [4.441, 7.778, 9.475], [1.027, 10.825, 10.486], [2.833, 9.97, 3.288], [1.866, 4.318, 7.406], [7.769, 9.966, 9.758], [5.765, 6.064, 2.877], [3.029, 1.016, 10.979], [0.4, 6.02, 6.086], [3.66, 8.774, 7.209], [1.389, 8.164, 2.392], [10.332, 4.117, 2.205], [9.259, 1.871, 1.907], [9.137, 9.02, 0.493], [9.558, 0.596, 10.601], [5.909, 7.559, 7.375], [5.369, 1.382, 4.804], [5.834, 4.473, 7.4], [0.904, 5.902, 3.541], [6.698, 10.54, 3.581], [8.456, 9.445, 6.993], [4.051, 0.606, 6.819], [5.302, 0.278, 0.032], [2.61, 2.871, 2.745], [5.256, 3.389, 3.107], [5.965, 1.93, 7.539], [1.944, 4.429, 9.899], [8.705, 9.086, 2.981], [9.147, 5.288, 8.716], [3.86, 3.503, 8.501], [9.768, 7.317, 7.47], [0.529, 8.296, 0.008], [6.019, 4.857, 0.813], [4.686, 7.071, 5.212], [4.892, 7.082, 0.674], [0.45, 9.881, 4.046], [1.777, 1.944, 6.74], [8.512, 5.406, 0.442], [1.483, 4.573, 1.446], [10.19, 1.961, 6.309], [9.424, 2.973, 4.157]], "Si": [[4.448, 1.387, 9.18], [0.741, 0.829, 5.108], [7.884, 7.991, 8.596], [5.758, 9.15, 10.691], [9.808, 5.369, 4.314], [7.511, 8.979, 5.091]]}}, "run_times": ["tight r²SCAN relaxation in our DFT code, 6 runs (100 atoms): 37 to 173 s each on 16 vCPUs (AMD EPYC, Intel Xeon).", "r²SCAN relaxations in our DFT code at a strain of each sign, 22 runs (100 atoms): 72 to 259 s each on 16 vCPUs (AMD EPYC, Intel Xeon)."]}